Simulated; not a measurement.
{"formula": "TlCl2", "space_group": "I4_1/a", "property": "Seebeck coefficient against doping and temperature", "of": {"carriers": "electrons"}, "method": {"name": "Boltzmann equation at a constant relaxation time, on HSE06's bands with spin–orbit coupling, as our own script fitted them to its levels and r²SCAN's", "program": "The DFT code and BoltzTraP2 26.3.1", "known_error": "In our only tests with gaps over 1 eV in r²SCAN, on three oxides and TiCoSb, whose gaps reach 2.2 eV, it fell short of all 14 measured coefficients, typically by a third."}, "notes": ["BoltzTraP2 interpolated the bands from 140 k-points that symmetry leaves distinct, and misses further points near the edges by about 1 meV.", "Each mass is that of one parabolic band with as many electrons and the same conductivity or Seebeck coefficient.", "The values without an axis are for grains of all orientations side by side.", "While one sign of carrier conducts, the coefficient depends on how the relaxation time changes with energy, and not on its length. The second set of values has scattering in proportion to the density of states, which in doped crystals missed measurements by more, nearly always falling short, and sometimes had the wrong sign.", "The highest power factor is sought among the dopings of 10¹⁷ to 10²¹ per cm³ that give the coefficient the carriers' own sign, and leave the Fermi level within 0.5 eV of the gap.", "Doping only moves the Fermi level in the static crystal's bands, which is crude at 10²¹ per cm³. Phonon drag and polarons are left out, and whether the crystal can be so doped or so heated isn't calculated.", "The remaining notes are on the crystal's structure and ground state.", "The gap of a halide in r²SCAN+rVV10 is typically 25 to 35% too narrow, by our tests."], "structure": {"origin_choice": 2, "cell": {"a": 6.975, "c": 15.058}, "sites": [["Tl", "4a", 0, 0.25, 0.125], ["Tl", "4b", 0, 0.25, 0.625], ["Cl", "16f", 0.1708, 0.0082, 0.2141]], "relaxed_in": "r²SCAN+rVV10", "starting_structure": "a calculated one from the Materials Project"}, "values": {"net_doping_per_cm3": [1e+18, 1e+19, 1e+20, 1e+21], "seebeck_coefficient_microvolt_per_K": {"300 K": [-629, -431, -239, -80], "600 K": [-705, -507, -309, -116], "900 K": [-736, -537, -339, -139]}, "seebeck_coefficient_with_scattering_by_density_of_states_microvolt_per_K": {"300 K": [-569, -372, -183, -58], "600 K": [-663, -465, -270, -95], "900 K": [-707, -508, -311, -120]}, "seebeck_coefficient_by_axis_microvolt_per_K": {"a": {"300 K": [-631, -434, -242, -84], "600 K": [-708, -509, -312, -118], "900 K": [-737, -539, -340, -140]}, "c": {"300 K": [-621, -424, -230, -66], "600 K": [-695, -497, -300, -110], "900 K": [-730, -532, -334, -138]}}, "conductivity_over_relaxation_time_1e18_per_ohm_m_s": {"300 K": [0.024, 0.24, 2.3, 19], "600 K": [0.019, 0.19, 1.9, 16], "900 K": [0.016, 0.16, 1.5, 13]}, "conductivity_over_relaxation_time_by_axis_1e18_per_ohm_m_s": {"a": {"300 K": [0.028, 0.28, 2.7, 23], "600 K": [0.023, 0.23, 2.3, 20], "900 K": [0.019, 0.19, 1.9, 16]}, "c": {"300 K": [0.016, 0.16, 1.6, 11], "600 K": [0.012, 0.12, 1.2, 9.3], "900 K": [0.0095, 0.094, 0.93, 7.8]}}, "fermi_level_above_the_conduction_band_bottom_eV": {"300 K": [-0.13, -0.07, 0.0, 0.1], "600 K": [-0.31, -0.19, -0.07, 0.08], "900 K": [-0.52, -0.34, -0.15, 0.06]}, "conductivity_mass_in_electron_masses": {"300 K": [1.2, 1.2, 1.2, 1.5], "600 K": [1.5, 1.5, 1.5, 1.7], "900 K": [1.8, 1.8, 1.8, 2.1]}, "seebeck_mass_in_electron_masses": {"300 K": [2.9, 2.9, 2.9, 2.8], "600 K": [2.6, 2.6, 2.5, 2.2], "900 K": [2.2, 2.2, 2.1, 1.8]}, "highest_power_factor_over_relaxation_time_1e10_W_per_m_K2_s": {"300 K": 16, "600 K": 27, "900 K": 29}, "doping_at_that_power_factor_per_cm3": {"300 K": 3e+20, "600 K": 5e+20, "900 K": 6e+20}, "seebeck_coefficient_at_that_power_factor_microvolt_per_K": {"300 K": -148, "600 K": -180, "900 K": -190}, "gap_of_these_bands_eV": 2.97}, "ground_state": {"method": "r²SCAN+rVV10", "program": "dft", "energy_above_hull_meV_per_atom": 12, "magnetic_order": "none"}, "notes_on_the_results": {"notes": ["The bands are r²SCAN's, corrected by a fit to HSE06's own levels at 35 k-points. Near the edges the fit misses a point that is left out of it by about 2 meV, on average.", "The bands have a gap of 2.97 eV, against a gap of 2.29 eV in r²SCAN with spin–orbit coupling.", "Within 0.3 eV of their bottom, the conduction bands have minima at a point near k = (0.32, 0.3, 0.98) (4 valleys). Here k is in the reciprocal axes of the conventional cell. Valleys with a barrier of under 15 meV between them count as one."]}, "run_times": {"this_property": ["r²SCAN single point, 2 runs (12 atoms): 6 s (32 k-points) and 11 s (128 k-points) on 4 vCPUs (AMD EPYC).", "r²SCAN single point with band energies, 3 runs (12 atoms, 32 k-points): from 8 s (bands at 30 k-points) to 9 s (bands at 21 k-points) on 4 vCPUs (AMD EPYC), summing to 26 s.", "r²SCAN+SOC single point with band energies, 6 runs (12 atoms, 32 k-points): from 6 s (bands at 3 k-points) to 42 s (bands at 139 k-points) on 16 vCPUs (AMD EPYC), summing to 89 s.", "Gaussian-process model of a hybrid's correction to the bands, 3 runs: 1 to 2 s each on 4 vCPUs (AMD EPYC), summing to 4 s.", "HSE06+SOC single point with band energies, 2 runs (12 atoms, 16 k-points, light settings): 95 s (bands at 12 k-points) and 1.7 min (bands at 18 k-points) on 16 vCPUs (AMD EPYC).", "BoltzTraP2, band interpolation and Boltzmann transport (12 atoms, 9 bands, 140 irreducible k-points): 5 s on 4 vCPUs (AMD EPYC).", "BoltzTraP2, band interpolation and search for valleys (12 atoms, 9 bands, 140 irreducible k-points): 3 s on 4 vCPUs (AMD EPYC).", "Together these used 80 vCPU-minutes."]}}